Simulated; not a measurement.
{"step": "Ru(hfac)(CO)2* → Ru(hfac)(CO)* + CO*", "abbreviations": {"hfac": "hexafluoroacetylacetonate, C5HO2F6"}, "face": "Ru(0001)", "about": "Part of a network of reactions for the thermal atomic layer deposition of Ru on itself. The slab was cut from the crystal at rev-vdW-DF2's lattice (a = 2.711, c = 4.276 Å), and is 6.4 Å thick, with its lowest 50% of atoms held. In rev-vdW-DF2's tests of this slab with Cl, CO and an adatom, a finer k-mesh than the energies' moved an energy of adsorption by up to 0.01 eV (0.5%), a wider cell (where the site was the same) by 0.01 eV (0.6%), and more held layers by 0.07 eV (3.3%), where the percentages are of those energies' mean size.", "method": "Plane-wave PAW DFT in our DFT code. rev-vdW-DF2 made the structures and vibrations, from starts that learned potentials proposed, and r²SCAN+rVV10, optB88-vdW and RPBE are single points on those structures. optB88-vdW is close kin to rev-vdW-DF2, so their agreement shows little, and RPBE has no dispersion, so it binds large fragments too weakly. A star marks what is adsorbed. Each fragment is alone in its cell on a clean face, where a film that grows is crowded and rough. Energies are electronic, with no zero-point energy unless they say so. The slab is Ru100, with its lowest 50 atoms held, in a cell of 1.59 nm² by 25 Å, with a dipole correction. Its k-mesh is 2×2 shifted for structures and 3×3 shifted for energies, which are extrapolated from a Gaussian smearing of 0.2 eV. Each energy had a search for lower electronic states. rev-vdW-DF2's also tested for a magnet, and the other methods have spin only where it found one. Wavenumbers are with the slab held still, so by the reduced mass the stretch of a bond to one of its atoms is too low, by up to about half where that atom is much the lighter. Reactants and products are each at their lowest found, and apart, from runs that aren't among those timed here. Atoms count as bonded within 1.22 times the sum of their covalent radii plus 0.1 Å, and hollows of different stacking aren't told apart.", "search": "The learned potential PET-MAD began 18 scans and 40 guesses with the bonds half made, and refined the lowest, which it also tried at 24 other places. Another learned potential climbed from 32 copies of the lowest tops. DFT tried 4 of the lowest paths, and a lower one may exist. Moves between sites and conformers are taken to be faster than the step. One calculator jumped between all these structures, which is the likely cause of any warning on its trajectory's energy.", "known_errors": ["Against 15 barriers of small molecules on Ru, Rh, Ir and NiAl, derived from measurements (three are those of functionals that match molecular beams, one of them RPBE), the mean absolute error was 0.41 eV (46% of the mean size) in rev-vdW-DF2, 0.50 (55%) in r²SCAN+rVV10, 0.35 (39%) in optB88-vdW and 0.16 (18%) in RPBE. On average rev-vdW-DF2 put the 7 from the gas 0.56 eV (77%) too low, the 5 splittings on the surface 0.29 eV (31%) too low and the 3 recombinations 0.28 eV (22%) too high. In rev-vdW-DF2, 29 differences between them of over 0.2 eV (0.87 on average) were 58% off, and 86% had the right sign. So rev-vdW-DF2 missed our pass mark (0.2 eV and 25%, with differences under 50% off and 85% right in sign). RPBE met it. Trends between faces are barely tested. No measured case had a halogen, a precursor or a large ligand, or was on Mo or a silicide.", "In all 26 whole reactions that were checked against tabulated enthalpies (of metal halides, carbonyls and RuO₄), all four methods put the way from the gaseous precursor to the film too far uphill, by a mean 1.6 to 1.9 eV a molecule (47% to 57% of the mean size). Their spread doesn't show this error, and how it's shared among the steps is unknown.", "A random 162 steps were searched again on PET-MAD alone, about three times as hard and from another seed. In rev-vdW-DF2 its top was over 0.1 eV lower (about 14% of a typical barrier) in 24, and that much higher in 11. Only 10 of the lower ones were converged saddles that lead to the products, and those were at most 0.5 eV lower.", "As a test of the program alone, VASP made r²SCAN+rVV10 single points on the same structures for 1099 steps of smaller fragments without spin. Its barriers differed from our DFT code's by a mean 0.004 eV (0.6% of their mean size), and by at most 0.03."], "outcome": "The top is a saddle that was converged on DFT's forces, with a negative curvature along its mode. DFT relaxations from its two sides gave the structures before and after it. Those could stop at 0.05 eV/Å, so either may be a shelf and no true minimum.", "top_above_the_reactants_eV": {"rev-vdW-DF2": 0.52, "r²SCAN+rVV10": 0.53, "optB88-vdW": 0.52, "RPBE": 0.34, "range": "0.19 eV, 40% of their mean size (0.01 eV without RPBE)"}, "reaction_energy_eV": {"rev-vdW-DF2": 0.06, "r²SCAN+rVV10": 0.12, "optB88-vdW": 0.07, "RPBE": -0.24, "range": "0.36 eV, 294% of their mean size (0.06 eV without RPBE)", "signs": "differ, but only by RPBE's"}, "rates": {"about": "By transition-state theory, at kT/h over the highest in free energy of the top and the two sides, with no tunnelling, diffusion or count of equivalent paths. Where two fragments meet, a constant is per site, and is to be multiplied by both coverages. The adsorbate's atoms vibrate harmonically on a rigid slab, with imaginary modes and those under 50 cm⁻¹ raised to that, which understates the entropy of what is loosely bound.", "°C": [200, 300, 400], "forward": {"rev-vdW-DF2_zero_point_change_to_the_top_eV": -0.01, "rev-vdW-DF2_prefactor_over_the_top_at_300_°C_per_s": "2.0e+13", "log10_rate_constant_per_s": {"rev-vdW-DF2": [7.9, 8.8, 9.5], "r²SCAN+rVV10": [7.8, 8.7, 9.4], "optB88-vdW": [7.8, 8.8, 9.5], "RPBE": [9.8, 10.4, 10.9], "range": [2.0, 1.7, 1.5], "range_without_RPBE": [0.1, 0.1, 0.1]}}, "backward": {"rev-vdW-DF2_zero_point_change_to_the_top_eV": 0.0, "rev-vdW-DF2_prefactor_over_the_top_at_300_°C_per_s": "1.7e+12", "log10_rate_constant_per_s": {"rev-vdW-DF2": [7.4, 8.2, 8.8], "r²SCAN+rVV10": [7.9, 8.6, 9.2], "optB88-vdW": [7.3, 8.2, 8.8], "RPBE": [6.0, 7.1, 7.9], "range": [1.9, 1.5, 1.3], "range_without_RPBE": [0.6, 0.4, 0.4]}}}, "in_rev-vdW-DF2": {"apart": {"Ru(hfac)(CO)2*": "Ru to 3 Ru; C to 1 Ru (×4); O to 1 Ru (×2); C to 2 Ru", "Ru(hfac)(CO)*": "Ru to 3 Ru; C to 1 Ru (×4); O to 2 Ru", "CO*": "C to 1 Ru"}, "along_the_path": {"before": {"eV_against_the_top_on_the_structures_mesh": -0.19, "parting_Ru1–C4_Å": 2.09, "bonded": "Ru to 3 Ru; C to 1 Ru (×3); O to 1 Ru"}, "top": {"eV_against_the_top_on_the_structures_mesh": 0.0, "parting_Ru1–C4_Å": 2.88, "bonded": "Ru to 3 Ru; O to 1 Ru (×2); C to 1 Ru (×3)"}, "after": {"eV_against_the_top_on_the_structures_mesh": -0.13, "parting_Ru1–C4_Å": 3.17, "bonded": "Ru to 3 Ru; C to 3 Ru (×2); O to 1 Ru (×2); C to 1 Ru (×2)"}}, "at_the_top": {"bonds_to_the_slab_Å": {"Ru1–Ru(s)": [2.44, 2.69, 2.82], "O3–Ru(s)": [2.37], "C4–Ru(s)": [1.89], "O6–Ru(s)": [2.07], "C7–Ru(s)": [2.17], "C8–Ru(s)": [2.27]}, "own_bonds_Å": {"Ru1–C2": 1.85, "C2–O3": 1.19, "C4–O5": 1.17, "Ru1–O6": 2.09, "O6–C7": 1.42, "C7–C8": 1.5, "C8–C10": 1.43, "Ru1–O11": 2.03, "C10–O11": 1.28, "C10–C12": 1.54, "C12–F13": 1.37, "C12–F14": 1.34, "C12–F15": 1.35, "C7–C16": 1.53, "C16–F17": 1.36, "C16–F18": 1.35, "C16–F19": 1.36}, "bader_charge_e": -1.31, "bader_charges_e": {"Ru1": 0.72, "C2": 0.73, "O3": -1.13, "C4": 0.77, "O5": -1.1, "O6": -0.99, "C7": 0.38, "C8": -0.14, "C10": 0.76, "O11": -1.05, "C12": 1.75, "F13": -0.65, "F14": -0.63, "F15": -0.61, "C16": 1.73, "F17": -0.61, "F18": -0.64, "F19": -0.64}, "work_function_eV": {"clean": 5.29, "with_it": 5.57}, "d_band_centre_of_the_bonded_atoms_when_clean_eV": -1.46, "largest_move_of_a_slab_atom_Å": 0.19, "wavenumbers_cm-1": "61i 36 42 44 52 57 60 64 82 98 115 125 138 157 166 184 206 234 257 265 282 334 358 368 386 412 422 424 467 479 490 496 504 509 557 584 613 637 681 732 773 815 888 957 1023 1053 1065 1090 1101 1115 1164 1206 1347 1427 1728 1874 2906", "structure_Å": "Ru1 0.00 0.00 2.10; C2 1.65 0.83 2.20; O3 2.75 1.26 2.39; C4 2.01 -2.04 1.85; O5 2.22 -2.46 2.92; O6 -1.67 -1.25 2.01; C7 -3.03 -0.86 2.05; C8 -3.26 0.62 2.12; H9 -4.32 0.89 2.28; C10 -2.36 1.51 2.81; O11 -1.16 1.29 3.17; C12 -2.92 2.81 3.42; F13 -4.06 3.23 2.81; F14 -2.03 3.81 3.37; F15 -3.23 2.59 4.72; C16 -3.71 -1.63 3.18; F17 -3.17 -1.29 4.38; F18 -3.57 -2.97 3.05; F19 -5.04 -1.35 3.25; Ru(s) -1.15 -1.23 0.01; Ru(s) 1.64 -1.24 0.17; Ru(s) 0.24 1.26 0.02; Ru(s) 3.00 1.20 0.03; Ru(s) -3.80 -1.20 0.04; Ru(s) -2.52 1.24 0.06"}}, "notes": ["Whatever has over nine atoms other than H is in a wider cell than the rest. Each energy is taken against its own cell's clean slab."], "run_times": ["a search for a fragment's poses with the learned potential PET-MAD (119 atoms): 1,562 s on 16 vCPUs (Intel Xeon).", "a search for a step's saddles with the learned potential PET-MAD (119 atoms): 1,774 s on 16 vCPUs (AMD EPYC).", "rev-vdW-DF2 search for a saddle and its ends in our DFT code, with the learned potential PET-MAD choosing the steps, 2 runs (119 atoms): 2,856 to 3,667 s each on 16 vCPUs (AMD EPYC, Intel Xeon).", "rev-vdW-DF2 relaxation of a slab in our DFT code (100 atoms): 82 s on 16 vCPUs (AMD EPYC).", "rev-vdW-DF2 single point on a slab in our DFT code, with a search for lower electronic states, 3 runs (100 to 119 atoms): 47 to 3,846 s each on 16 vCPUs (AMD EPYC, Intel Xeon).", "r²SCAN+rVV10 single point on a slab in our DFT code, with a search for lower electronic states, 2 runs (100 to 119 atoms): 266 to 1,012 s each on 16 vCPUs (AMD EPYC, Intel Xeon).", "optB88-vdW single point on a slab in our DFT code, with a search for lower electronic states, 2 runs (100 to 119 atoms): 78 to 175 s each on 16 vCPUs (AMD EPYC, Intel Xeon).", "RPBE single point on a slab in our DFT code, with a search for lower electronic states, 2 runs (100 to 119 atoms): 54 to 191 s each on 16 vCPUs (AMD EPYC, Intel Xeon).", "searches for saddles and their ends with a learned potential, and not DFT (119 atoms): 32 s on one shared H100.", "rev-vdW-DF2 force constants of an adsorbate by finite differences in our DFT code, 4 runs (119 atoms): 1,127 to 3,243 s each on 16 vCPUs (AMD EPYC, Intel Xeon)."]}